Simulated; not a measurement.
{"formula": "Sc3Mg2Cu", "space_group": "P4/mmm", "property": "relaxed structure and formation energy", "method": {"name": "r²SCAN", "program": "dft", "known_error": "On alloys and other crystals with few anions or none in our tests, it missed measured formation enthalpies by 0.05 eV per atom and volumes by 1.5% on average. Its competing phases and elements may have used any of our builds. Put on one zero, their energies agreed within 0.13 meV per atom in nine of ten, but about one magnetic run in fifty ended in another state."}, "notes": ["The hull is built from a list of measured and predicted phases of these elements, in the same method. Most of those were relaxed by a learned potential and then loosely by DFT, which in a few left the potential's cell as it was.", "In our tests the cohesive energies of 22 transition metals missed by 0.4 eV per atom on average, and a compound carries its elements' errors in proportion.", "The states at the Fermi level are averaged over about 0.1 eV.", "A label such as Sc1 counts that element's sites, in the structure's order.", "The formation energy is relative to hcp Sc (ferromagnetic in r²SCAN, unlike the real metal; the moments lower that metal by about 40 meV per Sc atom), hcp Mg and fcc Cu.", "Our list of phases has no other structure of this formula, so none was compared."], "structure": {"cell": {"a": 3.25, "c": 12.134}, "sites": [["Sc", "1a", 0, 0, 0], ["Sc", "2g", 0, 0, 0.3709], ["Mg", "2h", 0.5, 0.5, 0.1829], ["Cu", "1d", 0.5, 0.5, 0.5]], "relaxed_in": "r²SCAN", "before_relaxation": {"source": "a calculated one from the Alexandria database", "space_group": "P4/mmm", "cell": {"a": 3.353, "c": 11.363}, "sites": [["Sc", "1a", 0, 0, 0], ["Sc", "2g", 0, 0, 0.3646], ["Mg", "2h", 0.5, 0.5, 0.1791], ["Cu", "1d", 0.5, 0.5, 0.5]]}}, "values": {"formation_energy_eV_per_atom": -0.106, "energy_above_hull_meV_per_atom": 14, "cohesive_energy_eV_per_atom": 3.34, "band_gap_eV": 0.0, "states_at_fermi_level_per_eV_per_atom": 0.64, "unenhanced_sommerfeld_coefficient_mJ_per_K2_per_mol_of_atoms": 1.51, "density_g_per_cm3": 3.2, "volume_Å3_per_atom": 21.37, "magnetic_order": "none", "dimensions_of_bonding": 3, "is_polar": false, "nearest_neighbours_Å": {"Sc–Cu": 2.78, "Sc–Mg": 3.2}, "neighbours": {"Sc1": "8 Mg at 3.20 Å and 4 Sc at 3.25 Å [cuboctahedron]", "Sc2": "4 Cu at 2.78 Å, 5 Sc (1 at 3.13 and 4 at 3.25 Å) and 4 Mg at 3.24 Å", "Mg": "8 Sc (4 at 3.20 and 4 at 3.24 Å) and 4 Mg at 3.25 Å [cuboctahedron]", "Cu": "8 Sc at 2.78 Å and 4 Cu at 3.25 Å"}, "shortest_distances_of_other_pairs_Å": {"Mg–Cu": 3.85}, "lowest_mixture_of_other_formulas": [{"formula": "Sc2Mg2Cu", "space_group": "I4/mmm", "share_of_atoms": 0.417, "formation_energy_eV_per_atom": -0.134, "structure_is_from": "Alexandria"}, {"formula": "ScMg", "space_group": "Pm-3m", "share_of_atoms": 0.333, "formation_energy_eV_per_atom": -0.039, "structure_is_from": "the Materials Project"}, {"formula": "Sc2Cu", "space_group": "Pnma", "share_of_atoms": 0.25, "formation_energy_eV_per_atom": -0.205, "structure_is_by_analogy": true}], "energy_above_that_mixture_meV_per_atom": 14}, "notes_on_the_results": {"notes": ["DFT reaches this structure both by itself and after a learned potential has taken the relaxation's first steps. No distortion of lower symmetry was looked for, except any that an order of spins or orbitals brings, so the crystal may be unstable against one.", "No lower state came from starting with parallel or opposed spins."]}, "run_times": {"relaxation_and_ground_state": ["The learned potential PET-MAD, first guess at the structure, which DFT may not use (6 atoms): 14 s on 4 vCPUs (AMD EPYC).", "r²SCAN single point, 12 runs: from 8 s (6 atoms, 64 k-points, spin-polarised) to 23 s (12 atoms, 200 k-points, spin-polarised, light settings) on 4 vCPUs (AMD EPYC), summing to 2.5 min.", "r²SCAN single point (12 atoms, 200 k-points, spin-polarised, light settings): 11 s on 16 vCPUs (AMD EPYC).", "r²SCAN relaxation, 4 runs (6 atoms): from 8 s (144 k-points, 3 steps) to 25 s (128 k-points, spin-polarised, 6 steps) on 4 vCPUs (AMD EPYC), summing to 71 s.", "r²SCAN single point with band energies (6 atoms, 324 k-points, bands at 164 k-points): 14 s on 4 vCPUs (AMD EPYC).", "Together these used 19 vCPU-minutes."]}}